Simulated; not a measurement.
{"series": "Ions by the loss of X from ZnCpX, in the gas", "what_changes": "the ligand X", "about": "These values are gathered from the members' own records, and the series may have further members that aren't given here. A pair of members is compared in the methods that have both. The methods disagree on it if two put it in opposite orders, each by more than any stated margin, and it's otherwise too close to tell if one is within that margin. Signs are counted likewise. A percentage is null where the mean size is within the margin. Agreement between methods doesn't show that they're right.", "quantities": [{"quantity": "the threshold at 0 K of dissociative attachment, with the electron on what is lost, in eV", "methods_and_checks": ["A threshold is the least energy that an electron has to bring for the parts at rest, with no barrier or resonance calculated, and a negative one means that the step gives out energy. Single points in PySCF, in a triple-zeta basis with diffuse functions (quadruple zeta for CCSD(T)), on ωB97X-D3(BJ) structures, with a shared spin–orbit shift and, unless the value is vertical, zero-point energy. A member may never have been made. Each ion has the lowest form that any start reached. Other isomers weren't searched for, and may lie lower. Thresholds of attachment aren't checked against measurements."], "members": [{"member": "e⁻ + ZnCp2 → ZnCp + Cp⁻ (X = Cp)", "ωB97M-V": 0.72, "PBE0-D3(BJ)": 0.71, "r²SCAN-D4": 0.7, "B2GP-PLYP-D3(BJ)": 0.72}, {"member": "e⁻ + ZnCpMe → ZnCp + CH3⁻ (X = Me)", "ωB97M-V": 3.04, "PBE0-D3(BJ)": 3.04, "r²SCAN-D4": 2.98, "B2GP-PLYP-D3(BJ)": 3.02, "CCSD(T)": 3.06}, {"member": "e⁻ + ZnCpEt → ZnCp + C2H5⁻ (X = Et)", "ωB97M-V": 3.07, "PBE0-D3(BJ)": 3.08, "r²SCAN-D4": 3.03, "B2GP-PLYP-D3(BJ)": 3.08}, {"member": "e⁻ + ZnCpCl → ZnCp + Cl⁻ (X = Cl)", "ωB97M-V": 0.81, "PBE0-D3(BJ)": 0.8, "r²SCAN-D4": 0.76, "B2GP-PLYP-D3(BJ)": 0.78, "CCSD(T)": 0.88}], "agreement": {"margin": 0.05, "all methods": {"on_each_member's_sign": {"agree": 4, "disagree": 0}, "on_each_pair's_order": {"agree": 5, "disagree": 0, "too_close_to_tell": 1}}, "PBE0-D3(BJ) against ωB97M-V": {"on_each_member's_sign": {"agree": 4, "disagree": 0}, "on_each_pair's_order": {"agree": 5, "disagree": 0, "too_close_to_tell": 1}, "mean_difference": -0.0025, "mean_absolute_difference_as_percent_of_the_mean_size": 0.4, "mean_absolute_difference_in_changes_between_members_as_percent_of_their_mean_size": 0.8}, "r²SCAN-D4 against ωB97M-V": {"on_each_member's_sign": {"agree": 4, "disagree": 0}, "on_each_pair's_order": {"agree": 5, "disagree": 0, "too_close_to_tell": 1}, "mean_difference": -0.0425, "mean_absolute_difference_as_percent_of_the_mean_size": 2.2, "mean_absolute_difference_in_changes_between_members_as_percent_of_their_mean_size": 1.4}, "B2GP-PLYP-D3(BJ) against ωB97M-V": {"on_each_member's_sign": {"agree": 4, "disagree": 0}, "on_each_pair's_order": {"agree": 5, "disagree": 0, "too_close_to_tell": 1}, "mean_difference": -0.01, "mean_absolute_difference_as_percent_of_the_mean_size": 0.8, "mean_absolute_difference_in_changes_between_members_as_percent_of_their_mean_size": 1.5}, "CCSD(T) against ωB97M-V": {"on_each_member's_sign": {"agree": 2, "disagree": 0}, "on_each_pair's_order": {"agree": 1, "disagree": 0}, "mean_difference": 0.045, "mean_absolute_difference_as_percent_of_the_mean_size": 2.3, "mean_absolute_difference_in_changes_between_members_as_percent_of_their_mean_size": 2.2}}}, {"quantity": "the threshold at 0 K of dissociative ionisation, in eV", "methods_and_checks": ["A threshold is the least energy that an electron has to bring for the parts at rest, with no barrier or resonance calculated, and a negative one means that the step gives out energy. Single points in PySCF, in a triple-zeta basis with diffuse functions (quadruple zeta for CCSD(T)), on ωB97X-D3(BJ) structures, with a shared spin–orbit shift and, unless the value is vertical, zero-point energy. A member may never have been made. Each ion has the lowest form that any start reached. Other isomers weren't searched for, and may lie lower. The check that follows covers only the members that are marked as within it. On 16 measured thresholds of dissociative ionisation (of halomethanes, three hydrides and three carbonyls), ωB97M-V is off by a mean of 0.25 eV (2.1%), which passes the limit of 3% that was set beforehand, as do its trends."], "members": [{"member": "e⁻ + ZnCp2 → ZnCp⁺ + Cp + 2 e⁻ (X = Cp)", "ωB97M-V": 9.97, "PBE0-D3(BJ)": 9.99, "r²SCAN-D4": 10.12, "B2GP-PLYP-D3(BJ)": 10.09}, {"member": "e⁻ + ZnCpMe → ZnCp⁺ + CH3 + 2 e⁻ (X = Me)", "ωB97M-V": 10.56, "PBE0-D3(BJ)": 10.52, "r²SCAN-D4": 10.59, "B2GP-PLYP-D3(BJ)": 10.51, "CCSD(T)": 10.6}, {"member": "e⁻ + ZnCpEt → ZnCp⁺ + C2H5 + 2 e⁻ (X = Et)", "ωB97M-V": 10.29, "PBE0-D3(BJ)": 10.24, "r²SCAN-D4": 10.33, "B2GP-PLYP-D3(BJ)": 10.28}, {"member": "e⁻ + ZnCpCl → ZnCp⁺ + Cl + 2 e⁻ (X = Cl)", "ωB97M-V": 11.86, "PBE0-D3(BJ)": 11.87, "r²SCAN-D4": 12.07, "B2GP-PLYP-D3(BJ)": 11.83, "CCSD(T)": 11.89}], "agreement": {"margin": 0.05, "all methods": {"on_each_member's_sign": {"agree": 4, "disagree": 0}, "on_each_pair's_order": {"agree": 6, "disagree": 0}}, "PBE0-D3(BJ) against ωB97M-V": {"on_each_member's_sign": {"agree": 4, "disagree": 0}, "on_each_pair's_order": {"agree": 6, "disagree": 0}, "mean_difference": -0.015, "mean_absolute_difference_as_percent_of_the_mean_size": 0.3, "mean_absolute_difference_in_changes_between_members_as_percent_of_their_mean_size": 4.4}, "r²SCAN-D4 against ωB97M-V": {"on_each_member's_sign": {"agree": 4, "disagree": 0}, "on_each_pair's_order": {"agree": 6, "disagree": 0}, "mean_difference": 0.107, "mean_absolute_difference_as_percent_of_the_mean_size": 1.0, "mean_absolute_difference_in_changes_between_members_as_percent_of_their_mean_size": 10.9}, "B2GP-PLYP-D3(BJ) against ωB97M-V": {"on_each_member's_sign": {"agree": 4, "disagree": 0}, "on_each_pair's_order": {"agree": 6, "disagree": 0}, "mean_difference": 0.0075, "mean_absolute_difference_as_percent_of_the_mean_size": 0.5, "mean_absolute_difference_in_changes_between_members_as_percent_of_their_mean_size": 8.9}, "CCSD(T) against ωB97M-V": {"on_each_member's_sign": {"agree": 2, "disagree": 0}, "on_each_pair's_order": {"agree": 1, "disagree": 0}, "mean_difference": 0.035, "mean_absolute_difference_as_percent_of_the_mean_size": 0.3, "mean_absolute_difference_in_changes_between_members_as_percent_of_their_mean_size": 0.8}}}, {"quantity": "the threshold at 0 K of dissociative attachment, with the electron on what remains, in eV", "methods_and_checks": ["A threshold is the least energy that an electron has to bring for the parts at rest, with no barrier or resonance calculated, and a negative one means that the step gives out energy. Single points in PySCF, in a triple-zeta basis with diffuse functions (quadruple zeta for CCSD(T)), on ωB97X-D3(BJ) structures, with a shared spin–orbit shift and, unless the value is vertical, zero-point energy. A member may never have been made. Each ion has the lowest form that any start reached. Other isomers weren't searched for, and may lie lower. Thresholds of attachment aren't checked against measurements."], "members": [{"member": "e⁻ + ZnCp2 → ZnCp⁻ + Cp (X = Cp)", "ωB97M-V": 0.68, "PBE0-D3(BJ)": 0.66, "r²SCAN-D4": 0.66, "B2GP-PLYP-D3(BJ)": 0.69}, {"member": "e⁻ + ZnCpMe → ZnCp⁻ + CH3 (X = Me)", "ωB97M-V": 1.28, "PBE0-D3(BJ)": 1.19, "r²SCAN-D4": 1.13, "B2GP-PLYP-D3(BJ)": 1.1, "CCSD(T)": 1.4}, {"member": "e⁻ + ZnCpEt → ZnCp⁻ + C2H5 (X = Et)", "ωB97M-V": 1.01, "PBE0-D3(BJ)": 0.91, "r²SCAN-D4": 0.86, "B2GP-PLYP-D3(BJ)": 0.87}, {"member": "e⁻ + ZnCpCl → ZnCp⁻ + Cl (X = Cl)", "ωB97M-V": 2.58, "PBE0-D3(BJ)": 2.54, "r²SCAN-D4": 2.6, "B2GP-PLYP-D3(BJ)": 2.42, "CCSD(T)": 2.69}], "agreement": {"margin": 0.05, "all methods": {"on_each_member's_sign": {"agree": 4, "disagree": 0}, "on_each_pair's_order": {"agree": 6, "disagree": 0}}, "PBE0-D3(BJ) against ωB97M-V": {"on_each_member's_sign": {"agree": 4, "disagree": 0}, "on_each_pair's_order": {"agree": 6, "disagree": 0}, "mean_difference": -0.0625, "mean_absolute_difference_as_percent_of_the_mean_size": 4.5, "mean_absolute_difference_in_changes_between_members_as_percent_of_their_mean_size": 4.9}, "r²SCAN-D4 against ωB97M-V": {"on_each_member's_sign": {"agree": 4, "disagree": 0}, "on_each_pair's_order": {"agree": 6, "disagree": 0}, "mean_difference": -0.075, "mean_absolute_difference_as_percent_of_the_mean_size": 6.1, "mean_absolute_difference_in_changes_between_members_as_percent_of_their_mean_size": 10.7}, "B2GP-PLYP-D3(BJ) against ωB97M-V": {"on_each_member's_sign": {"agree": 4, "disagree": 0}, "on_each_pair's_order": {"agree": 6, "disagree": 0}, "mean_difference": -0.118, "mean_absolute_difference_as_percent_of_the_mean_size": 8.8, "mean_absolute_difference_in_changes_between_members_as_percent_of_their_mean_size": 9.9}, "CCSD(T) against ωB97M-V": {"on_each_member's_sign": {"agree": 2, "disagree": 0}, "on_each_pair's_order": {"agree": 1, "disagree": 0}, "mean_difference": 0.115, "mean_absolute_difference_as_percent_of_the_mean_size": 6.0, "mean_absolute_difference_in_changes_between_members_as_percent_of_their_mean_size": 0.8}}}]}